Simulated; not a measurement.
{"formula": "MoCrIr6", "space_group": "P-6m2", "property": "magnetic ground state among collinear orders", "method": {"name": "r²SCAN", "program": "dft", "known_error": "On metals of V to Ni other than oxides and halides in our tests, it told rightly whether a magnet has a net moment or is an antiferromagnet in 82 of 96, made strong magnets' net moments 14% too large on average, and gave moments to 13 of 22 that have no magnetic order. Its competing phases and elements may have used any of our builds. Put on one zero, their energies agreed within 0.13 meV per atom in nine of ten, but about one magnetic run in fifty ended in another state."}, "notes": ["The moments are spins alone, and a site's is that within a sphere whose radius is about 0.4 of its atom's shortest bond.", "A label such as Ir1 counts that element's sites, in the structure's order.", "The values with spin–orbit coupling rest on a further run, with no atom moved and the spins started along c. All the others leave it out.", "The polarisation is averaged over about 0.1 eV.", "Moments that are too large can reverse the polarisation's sign, as they do in iron.", "r²SCAN puts the magnetic metals Cr, Fe and Co too low in energy beside many of their compounds, so one that has been made can seem unstable, most of all where that element is among its competing phases.", "In our tests r²SCAN made most magnetic metals' net moments too large, a few by over half. A weak moment can be several times too large, and even a large one may not be real."], "caution": "Some of these results are doubtful; see the notes after them.", "structure": {"cell": {"a": 5.464, "c": 4.36}, "sites": [["Mo", "1a", 0, 0, 0], ["Cr", "1d", "1/3", "2/3", 0.5], ["Ir", "3j", 0.4992, 0.5008, 0], ["Ir", "3k", 0.8326, 0.1674, 0.5]], "relaxed_in": "r²SCAN", "starting_structure": "a calculated one from the Open Quantum Materials Database"}, "values": {"magnetic_order": "ferromagnetic", "kind_of_order_is_decided_in_this_method": true, "net_moment_μB_per_formula_unit": 1.35, "magnetisation_T": 0.14, "site_moments_μB": {"Mo": 0.04, "Cr": 2.26, "Ir1": -0.18, "Ir2": -0.13}, "spin_polarisation_at_fermi_level_percent": 41, "with_spin_orbit": {"sizes_of_spin_moments_μB": {"Cr": 2.28, "Ir": 0.15}, "net_spin_moment_μB_per_formula_unit": 1.44}, "without_it_on_the_same_k_points": {"sizes_of_spin_moments_μB": {"Cr": 2.26, "Ir": 0.15}, "net_spin_moment_μB_per_formula_unit": 1.39}, "list_of_orders": [{"order": "parallel spins", "energy_meV_per_magnetic_atom": 0}, {"order": "spins opposed in half of the Cr–Cr pairs at 4.36 Å and none at 5.47 Å", "energy_meV_per_magnetic_atom": 43}, {"order": "spins opposed in all of the Cr–Cr pairs at 4.36 Å and none at 5.47 Å", "energy_meV_per_magnetic_atom": 46}, {"order": "spins opposed in none of the Cr–Cr pairs at 4.36 Å and 2/3 at 5.47 Å", "energy_meV_per_magnetic_atom": 73}]}, "ground_state": {"method": "r²SCAN", "program": "dft", "energy_above_hull_meV_per_atom": 23}, "notes_on_the_results": {"notes": ["By their coarse meshes of k-points, the list's energies can be several meV off.", "This is the lowest state found from six collinear starts. The list's distances and energies, per Cr, are from rougher runs with fewer k-points, on the structure relaxed from parallel spins. With the two compared states relaxed and with the full k-points, the best other state (spins opposed in all of the pairs at 4.36 Å and none at 5.47 Å) lies 29 meV per Cr higher. The list leaves out further states, from +119 up."]}}